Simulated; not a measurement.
{"formula": "Nb14VSn", "space_group": "P4/mmm", "property": "electric field gradients and quadrupole couplings", "method": {"name": "r²SCAN", "program": "dft", "known_error": "In our tests on 74 crystals, none a known magnet or with a U, 83 quadrupole couplings lay typically 10% from the measured ones, but small ones can be far off, and in four salts with nearly degenerate d orbitals Fe's Mössbauer splittings were mostly 1.6 to 3 times too large."}, "notes": ["Spin–orbit coupling is left out, which can move the gradients at and beside Sn. In our tests it moved some heavy elements' by next to nothing, and Bi's in Bi₂Se₃ by over half.", "The gradients are those of the magnetic state, whose order, uneven filling of the orbitals or slight distortion can give a site a gradient or an asymmetry that the structure's symmetry forbids. An NQR line leaves out the hyperfine field of that order, which would split it.", "The remaining notes are on the crystal's structure and ground state.", "r²SCAN can give a metal moments that are too large, or that the real one lacks, and can choose the wrong order."], "caution": "Some of these results are doubtful; see the notes after them.", "structure": {"cell": {"a": 6.62, "c": 6.585}, "sites": [["Nb", "1a", 0, 0, 0], ["Nb", "1c", 0.5, 0.5, 0], ["Nb", "2e", 0, 0.5, 0.5], ["Nb", "2f", 0, 0.5, 0], ["Nb", "8r", 0.2427, 0.2427, 0.2458], ["V", "1b", 0, 0, 0.5], ["Sn", "1d", 0.5, 0.5, 0.5]], "relaxed_in": "r²SCAN", "starting_structure": "a calculated one from the Alexandria database"}, "values": {"sites": null}, "ground_state": {"method": "r²SCAN", "program": "dft", "energy_above_hull_meV_per_atom": 40, "magnetic_order": "antiferromagnetic", "kind_of_order_is_decided_in_this_method": false}, "notes_on_the_results": {"notes": ["The gradients are for atoms at rest. Vzz is the tensor's principal value of largest size, in 10²¹ V/m², and η its asymmetry. C_Q is the size of eQVzz/h, for ⁹³Nb, which has spin 9/2 and Q = −320 mb (Stone, IAEA, INDC(NDS)-0833, 2021). A site's number counts its element's sites in the structure's order. None is given as a value, since a gradient at Nb didn't settle.", "The gradient at Nb1 didn't settle, since its Vzz of about +0.03 changes by 0.10 on a coarser mesh of k-points.", "At Nb2, Vzz = +9.77 along c and η = 0, so ⁹³Nb has C_Q = 75.6 MHz and its highest NQR line at 12.6 MHz.", "At Nb3, Vzz = +9.63 at right angles to c and η = 0.13, so ⁹³Nb has C_Q = 74.5 MHz and its highest NQR line at 12.4 MHz.", "At Nb4, Vzz = +1.62 at right angles to c and η = 0.87, so ⁹³Nb has C_Q = 12.5 MHz and its highest NQR line at 1.95 MHz. A coarser mesh of k-points changes it by 12%.", "At Nb5, Vzz = +2.54 along its bonds to Nb and Sn and η = 0.10, so ⁹³Nb has C_Q = 19.6 MHz and its highest NQR line at 3.27 MHz.", "By Löwdin's projections, Nb2's d orbitals hold 4.34 electrons, and dxy + dx²−y² − (dxz + dyz)/2 − dz² is +0.19, with z along the axis of Vzz; Nb3's d orbitals hold 4.37 electrons, and dxy + dx²−y² − (dxz + dyz)/2 − dz² is +0.18, with z along the axis of Vzz; Nb5's d orbitals hold 4.35 electrons, and dxy + dx²−y² − (dxz + dyz)/2 − dz² is +0.11, with z along the axis of Vzz. These counts move charge from anions to cations, so they compare only between sites with like neighbours, and to about 0.03 electron. A positive imbalance makes Vzz more positive, but uneven p orbitals, which aren't counted, often outweigh it.", "Vzz at other sites: V −0.70, Sn −1.18.", "At another element's site that isn't called unsure, a coarser mesh of k-points may change the gradient by up to a quarter, or by 0.04 × 10²¹ V/m² where it is small.", "The remaining notes are on the crystal's structure and ground state.", "The magnetic order is undecided, since the orders that were compared may have ended in different structures or states."]}, "run_times": {"this_property": ["r²SCAN single point with electric field gradients, 2 runs (32 atoms, spin-polarised): 73 s (5×5×5 k-mesh) and 2.3 min (192 k-points) on 16 vCPUs (Intel Xeon).", "r²SCAN single point (32 atoms, 7×7×7 k-mesh, spin-polarised): 98 s on 16 vCPUs (AMD EPYC).", "Together these used 83 vCPU-minutes."]}}